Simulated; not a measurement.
{"formula": "Li2U3V2O15", "space_group": "I4_1/amd", "property": "phonon spectrum", "method": {"name": "harmonic phonons by finite displacements in r²SCAN", "program": "Our DFT code for the forces and phonopy 4.13 for the interpolation, with our own scripts for the force constants and sums", "known_error": "In our tests of r²SCAN, 11 of 136 crystals with a measured structure had an imaginary mode, and in 7 crystals whose lowest mode was at 20i to 73i cm⁻¹, VASP's lay within 9 cm⁻¹ of it."}, "notes": ["The force constants are from frozen waves at 4 distinct wavevectors, on a superlattice that is at least 14 Å across.", "The LO–TO splitting is from Born charges and ε∞ found by perturbation theory in our DFT code with r²SCAN.", "The optical frequencies at Γ are without the shift of the longitudinal modes.", "The zone's boundary is listed only where a wave doubles the cell.", "The dispersion's lines are in the reciprocal axes of the conventional cell, and run from Γ up to the wave that doubles the primitive cell. A point with * is interpolated, which is least sure for the lowest branches, and can make a real mode imaginary. At ζ = 0 the longitudinal modes have their shift for that direction. Only the lowest and the highest modes are listed, and … stands for the rest.", "A negative frequency is an imaginary one.", "Wavevectors q are in the reciprocal axes of the conventional cell.", "The vibrations are calculated without spin–orbit coupling, which can shift them with such heavy atoms.", "The remaining notes are on the crystal's structure and ground state.", "Where empty 5f levels set the gap, that in r²SCAN can be far narrower than a hybrid functional's, and we haven't tested it against measurement.", "With spin–orbit coupling a gap in r²SCAN is usually too narrow, so it needn't be nearer the real one than the gap without."], "caution": "Some of these results are doubtful; see the notes after them.", "values": {"has_imaginary_modes": true, "most_imaginary_frequency_cm-1": -101, "most_imaginary_at": "q = (0, 0, 1)", "highest_frequency_cm-1": 974, "optical_frequencies_at_gamma_cm-1": [-100, -100, -16, -16, 30, 38, 38, 58, 58, 60, 65, 65, 76, 76, 82, 82, 85, 85, 86, 89, 96, 111, 119, 119, 127, 132, 132, 139, 139, 147, 151, 162, 163, 163, 170, 170, 178, 179, 190, 191, 196, 201, 204, 206, 208, 208, 210, 211, 213, 213, 217, 217, 227, 227, 232, 232, 234, 234, 238, 238, 238, 249, 250, 250, 251, 254, 254, 259, 259, 262, 266, 266, 282, 282, 289, 306, 309, 309, 312, 312, 325, 345, 345, 349, 349, 357, 357, 360, 382, 392, 393, 434, 440, 464, 501, 546, 546, 552, 552, 560, 572, 743, 754, 759, 759, 770, 782, 782, 782, 782, 793, 812, 812, 819, 835, 841, 878, 881, 883, 883, 891, 892, 892, 895, 906, 906, 919, 929, 935], "highest_longitudinal_frequency_at_gamma_cm-1": 960, "frequencies_at_zone_boundary_cm-1": {"q = (0, 0, 1)": [-101, -101, -18, -18, 26, 26, 43, 43, 47, 47, 56, 56, 60, 60, 66, 66, 74, 74, 76, 76, 84, 84, 91, 91, 120, 120, 121, 121, 138, 138, 144, 144, 144, 144, 166, 166, 168, 168, 170, 170, 185, 185, 202, 202, 203, 203, 203, 203, 206, 206, 215, 215, 217, 217, 225, 225, 227, 227, 229, 229, 241, 241, 243, 243, 247, 247, 252, 252, 256, 256, 261, 261, 266, 266, 280, 280, 291, 291, 294, 294, 312, 312, 320, 320, 345, 345, 351, 351, 355, 355, 388, 388, 404, 404, 439, 439, 486, 486, 546, 546, 552, 552, 582, 582, 749, 749, 759, 759, 782, 782, 782, 782, 802, 802, 812, 812, 827, 827, 870, 870, 883, 883, 889, 889, 892, 892, 906, 906, 929, 929, 931, 931], "q = (1/2, 0, 1/2)": [-101, -33, -10, 15, 30, 32, 45, 53, 60, 64, 67, 72, 73, 77, 79, 81, 92, 94, 97, 99, 105, 105, 105, 114, 116, 117, 120, 123, 126, 129, 143, 144, 146, 149, 156, 157, 165, 166, 167, 170, 174, 175, 182, 189, 192, 201, 205, 209, 211, 213, 216, 218, 218, 222, 224, 230, 230, 231, 235, 239, 240, 241, 244, 247, 247, 251, 255, 256, 257, 260, 264, 271, 271, 274, 277, 280, 284, 297, 299, 299, 304, 318, 320, 332, 334, 339, 346, 348, 351, 357, 363, 382, 387, 392, 443, 448, 450, 470, 533, 538, 549, 549, 568, 571, 753, 753, 759, 761, 761, 771, 782, 782, 793, 805, 806, 811, 843, 867, 870, 882, 885, 888, 888, 888, 892, 892, 895, 912, 921, 934, 943, 974], "q = (1/2, 1/2, 0)": [-47, -47, 39, 39, 58, 58, 74, 74, 75, 75, 87, 87, 88, 88, 94, 94, 103, 103, 104, 104, 105, 105, 116, 116, 119, 119, 119, 119, 135, 135, 136, 136, 149, 149, 150, 150, 156, 156, 157, 157, 173, 173, 188, 188, 200, 200, 212, 212, 213, 213, 216, 216, 227, 227, 227, 227, 232, 232, 236, 236, 245, 245, 249, 249, 250, 250, 251, 251, 258, 258, 260, 260, 275, 275, 278, 278, 308, 308, 309, 309, 313, 313, 319, 319, 340, 340, 341, 341, 350, 350, 378, 378, 382, 382, 440, 440, 444, 444, 531, 531, 540, 540, 563, 563, 755, 755, 757, 757, 767, 767, 771, 771, 796, 796, 799, 799, 848, 848, 884, 884, 887, 887, 896, 896, 901, 901, 922, 922, 936, 936, 958, 958]}, "dispersion_cm-1": {"(ζ, 0, 0)": {"ζ = 0": [-100, -91, -16, -16, 0, 0, 0, 30, 38, 39, 57, 57, 60, 65, 65, 76, 76, 82, 82, 85, 86, "…", 906, 919, 929, 935, 960], "ζ = 1/2*": [-101, -30, -7, -3, 23, 37, 45, 53, 62, 64, 65, 71, 73, 76, 80, "…", 912, 921, 934, 943, 974], "ζ = 2/3*": [-102, -64, -11, 25, 26, 39, 44, 55, 60, 63, 65, 70, 71, 74, 79, "…", 911, 915, 933, 940, 968], "ζ = 1": [-101, -101, -18, -18, 26, 26, 43, 43, 47, 47, 56, 56, 60, 60, 66, 66, 74, 74, 75, 75, 84, 84, 91, 91, 120, 120, 121, 121, 138, 138, "…", 889, 889, 893, 893, 905, 905, 929, 929, 931, 931]}, "(ζ, ζ, 0)": {"ζ = 0": [-100, -91, -16, -16, 0, 0, 0, 30, 38, 39, 57, 57, 60, 65, 65, 76, 76, 82, 82, 85, 86, "…", 906, 919, 929, 935, 960], "ζ = 1/4*": [-87, -72, 8, 43, 48, 59, 62, 64, 64, 66, 68, 73, 76, 80, 80, "…", 914, 925, 935, 938, 964], "ζ = 1/2": [-47, -47, 39, 39, 58, 58, 74, 74, 75, 75, 87, 87, 88, 88, 94, 94, 103, 103, 104, 104, 105, 105, 116, 116, 119, 119, 119, 119, 135, 135, "…", 896, 896, 901, 901, 922, 922, 936, 936, 958, 958]}, "(0, 0, ζ)": {"ζ = 0": [-100, -100, -16, -16, 0, 0, 0, 30, 38, 38, 57, 57, 60, 65, 65, 76, 76, 82, 82, 85, 85, 86, 89, 96, 111, "…", 906, 919, 929, 931, 935], "ζ = 1/2*": [-101, -101, -18, -18, 22, 22, 30, 35, 35, 40, 59, 59, 62, 62, 63, 75, 75, 77, 81, 82, 82, 84, 92, 92, "…", 906, 924, 929, 930, 934], "ζ = 1": [-101, -101, -18, -18, 26, 26, 43, 43, 47, 47, 56, 56, 60, 60, 66, 66, 74, 74, 75, 75, 84, 84, 91, 91, 120, 120, 121, 121, 138, 138, "…", 889, 889, 893, 893, 905, 905, 929, 929, 931, 931]}}, "density_of_states": {"bin_width_cm-1": 50, "percent_of_modes": [3, 11, 10, 9, 15, 9, 8, 5, 2, 1, 3, 2, 0, 0, 0, 7, 3, 6, 4, 1], "percent_imaginary": 1.9}, "mean_frequency_cm-1": null, "zero_point_energy_meV_per_atom": null, "vibrational_entropy_J_per_K_mol_atoms": null, "isochoric_heat_capacity_J_per_K_mol_atoms": null}, "structure": {"origin_choice": 2, "cell": {"a": 7.36, "c": 24.672}, "sites": [["Li", "8e", 0, 0.25, 0.0307], ["U", "4a", 0, 0.75, 0.125], ["U", "8e", 0, 0.25, 0.2895], ["V", "8e", 0, 0.25, 0.1568], ["O", "4b", 0, 0.25, 0.375], ["O", "8e", 0, 0.25, 0.8017], ["O", "16h", 0, 0.0049, 0.2875], ["O", "16h", 0, 0.059, 0.1178], ["O", "16h", 0, 0.0737, 0.548]], "relaxed_in": "r²SCAN", "starting_structure": "a calculated one from the Materials Project"}, "ground_state": {"method": "r²SCAN", "program": "our DFT code", "energy_above_hull_meV_per_atom": 0, "magnetic_order": "none"}, "notes_on_the_results": {"notes": ["There are imaginary modes at 4 of the 4 wavevectors that were calculated. The lowest calculated mode is 101i cm⁻¹ at the zone-boundary point q = (0, 0, 1). It has 80% of its kinetic energy on Li and 18% on O, and moves the atoms mostly perpendicular to c. Li moves furthest. So the crystal would distort at 0 K, unless zero-point motion prevents it. Heat can make such a structure stable, which harmonic phonons can't show.", "The sums over the modes don't count as values, since they need every mode to be real. With every imaginary mode, which is 1.9% of all, taken as a real one of the same size, the sums over the zone give a mean frequency of 358 cm⁻¹, a zero-point energy of 66.6 meV per atom, and at 298 K an entropy of 23.6 and a heat capacity of 19.0 J/(K·mol of atoms). The lowest gap in the spectrum runs from 411 to 434 cm⁻¹.", "The remaining notes are on the crystal's structure and ground state.", "The ground state's band edges weren't searched for again with spin–orbit coupling, so its gap with that may be too wide."]}, "run_times": {"this_property": ["Our DFT code, r²SCAN single point, 94 runs: from 16 s (44 atoms, 4×4×4 k-mesh) to 5.5 min (88 atoms, 32 k-points) on 16 vCPUs, summing to 3.2 h.", "Our DFT code, r²SCAN DFPT permittivity and Born charges with their ground state (44 atoms, 32 k-points, 32-point k-mesh for the field's response in a reduced basis): 8.9 min on 16 vCPUs (AMD EPYC).", "phonopy, phonon spectrum and thermal properties from given force constants (44 atoms): 26 s on 4 vCPUs (Intel Xeon).", "phonopy, phonon density of states from given force constants (44 atoms): 4 s on 4 vCPUs (Intel Xeon).", "phonopy, phonon dispersion from given force constants (44 atoms): 3 s on 4 vCPUs (Intel Xeon).", "Together these used 54 vCPU-hours."]}}